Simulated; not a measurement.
{"reaction": "PMe2(NHMe) → PMe2 + NHMe", "what": "Loss of NHMe from dimethyl(methylamino)phosphine as a radical, in the gas", "ligands": {"Me": "methyl", "NHMe": "methylamido"}, "about": "Each species is calculated as one uncharged molecule in vacuum, in its lowest form found, whatever its form in a real solid, liquid or vapour. Molecules are chosen to fill series, and some have never been made.", "series": ["Loss of NHMe from MMe2(NHMe) as a radical, in the gas", "Loss of X from PMe2X as a radical, in the gas", "Loss of NHMe from P(NHMe)Z2 as a radical, in the gas"], "method": {"program": "The DFT code, in Gaussian basis sets, with all electrons and scalar relativity (X2C).", "structures": "Shapes, conformers and spins were searched with the learned potential OrbMol-v2. The lowest few of each spin were then relaxed in PBE0-D3(BJ), which also gave the harmonic vibrations. That used x2c-TZVPPall on C and H, and the energies' basis on other atoms.", "energies": "Single points on those structures, each with a search for lower electronic states, in x2c-TZVPPall (quadruple zeta from K on) with added diffuse functions, and with no counterpoise correction. Open shells are unrestricted, and so is a singlet where that lowers it. Each species has the spin that is lowest in ωB97M-V, which is the main method. ωB97M(2) is a double hybrid.", "CCSD(T)": "On restricted Hartree–Fock orbitals, in x2c-TZVPPall, plus MP2's change on going to x2c-QZVPPall with added diffuse functions. Hf to Hg instead have cc-pwCVTZ-PP and cc-pwCVQZ-PP, with core potentials. The valence is correlated, with any shells just under it, and the rest is frozen. It isn't extrapolated to a complete basis.", "thermal_terms": "An ideal gas at 1 bar, of rigid rotors with PBE0-D3(BJ)'s unscaled harmonic vibrations. The entropy of modes under about 100 cm⁻¹ is damped by Grimme's formula. Only one conformer counts, so entropies and free energies of floppy molecules are rough. All the methods share these terms, and the spin–orbit shift.", "charges_and_bond_orders": "Intrinsic charges and spin populations come from the DFT code's own form of intrinsic atomic orbitals, and bond orders are Wiberg–Mayer indices in similar orbitals.", "spin_orbit_coupling": "Only degenerate radicals' first-order lowering is counted, from their PBE0 orbitals, or for a free atom from the DFT code's built-in PBE atom."}, "check_against_measurements": "This reaction counts as unchecked, as the check had too few cases like it. On 36 measured main-group bond enthalpies (nearly all to H, halogens or alkyls, and none of them to Ga or In), ωB97M-V is off by a mean of 10 kJ/mol (3.1%), and passes the marks that were set beforehand.", "check_of_the_search": "Of 139 random reactions that were searched again, with 2.5 times the effort and other random starts, 0 of 263 species and 2 of 32 saddles came out over 4 kJ/mol lower. The largest fall in a barrier was 41 kJ/mol (13%). The reaction enthalpies moved by a mean of 0.1 kJ/mol (0.04%). That leaves out 1 whose repeat hadn't ended.", "products_less_reactants": {"enthalpy_at_298_K_kJ_per_mol": {"ωB97M-V": 319.7, "PBE0-D3(BJ)": 301.7, "r²SCAN-D4": 285.1, "ωB97M(2)": 322.7, "CCSD(T)": 314.2}, "agreement": "The 5 values agree on its sign. They span 38 kJ/mol, or 12% of ωB97M-V's.", "its_parts_kJ_per_mol": {"ωB97M-V electronic energy": 335.8, "spin–orbit shift": 0.0, "PBE0-D3(BJ) zero-point energy": -20.1, "heating to 298 K": 3.9}, "PBE0-D3(BJ)_entropy_at_298_K_J_per_mol_K": 179, "ωB97M-V_Gibbs_energy_at_1_bar_kJ_per_mol": {"298 K": 266, "500 K": 230, "700 K": 195}, "D3(BJ)_dispersion's_part_of_PBE0's_value_kJ_per_mol": 11.4}, "the_broken_bond_in_PBE0-D3(BJ)": {"ligand": "NHMe", "distances_Å": {"P–N": 1.7}, "bond_order": 0.95, "relaxed_force_constant_N_per_m": 357, "ligand's_intrinsic_charge_e": -0.28, "ligand's_Bader_charge_e": -0.7, "electronic_energy_to_part_the_unrelaxed_fragments_kJ_per_mol": 325, "their_relaxation_afterwards_kJ_per_mol": {"the rest": -1, "the ligand": -7}}, "ceilings_on_the_rate": {"method": "A rough ceiling, as no path was searched: the equilibrium constant, times the rate at which the two products would rejoin if every collision of hard spheres 5 Å across did so, and at most kT/h. A barrier to rejoining, a change of spin or the need to line up makes the real rate lower, perhaps by powers of ten. It's the forward rate alone, in the high-pressure limit, so a small molecule at a reactor's pressure can be far slower, and a surface far faster. The rates aren't checked against measurements, and an error of 10 kJ/mol changes one 8-fold at 300 °C. The methods share their entropies, whose error can be tenfold too, and isn't in the spread.", "200 °C": {"log10_of_the_rate_per_s": {"ωB97M-V": -16.0, "PBE0-D3(BJ)": -14.0, "r²SCAN-D4": -12.2, "ωB97M(2)": -16.3, "CCSD(T)": -15.4}, "spread_across_methods_in_powers_of_ten": 4.2, "in_ωB97M-V": {"set_by": "the products' parting", "ΔH_kJ_per_mol": 319, "log10_of_the_prefactor_of_exp(−ΔH/RT)_per_s": 19.2}}, "300 °C": {"log10_of_the_rate_per_s": {"ωB97M-V": -9.9, "PBE0-D3(BJ)": -8.3, "r²SCAN-D4": -6.7, "ωB97M(2)": -10.2, "CCSD(T)": -9.4}, "spread_across_methods_in_powers_of_ten": 3.4, "in_ωB97M-V": {"set_by": "the products' parting", "ΔH_kJ_per_mol": 318, "log10_of_the_prefactor_of_exp(−ΔH/RT)_per_s": 19.1}}, "400 °C": {"log10_of_the_rate_per_s": {"ωB97M-V": -5.6, "PBE0-D3(BJ)": -4.2, "r²SCAN-D4": -2.9, "ωB97M(2)": -5.9, "CCSD(T)": -5.2}, "spread_across_methods_in_powers_of_ten": 2.9, "in_ωB97M-V": {"set_by": "the products' parting", "ΔH_kJ_per_mol": 317, "log10_of_the_prefactor_of_exp(−ΔH/RT)_per_s": 19.0}}}, "species": [{"species": "PMe2(NHMe)", "name": "dimethyl(methylamino)phosphine", "formula": "C3H10NP", "spin": "singlet", "starts_relaxed": {"by the learned potential": 24, "by DFT, until clearly higher": 2}, "in_PBE0-D3(BJ)": {"bonds_to_the_centre": [{"ligand": "Me", "count": 2, "distances_Å": {"P–C": 1.836}, "bond_order": 0.95, "relaxed_force_constant_N_per_m": 289, "ligand's_intrinsic_charge_e": -0.2}, {"ligand": "NHMe", "count": 1, "distances_Å": {"P–N": 1.7}, "bond_order": 0.95, "relaxed_force_constant_N_per_m": 357, "ligand's_intrinsic_charge_e": -0.28}], "angles_degrees": {"C–P–C": [98], "C–P–N": [101, 105]}, "centre's_charge_e": {"intrinsic": 0.71, "Bader": 1.77}, "dipole_moment_D": 1.55, "highest_filled_level_eV": -6.36, "orbital_gap_eV": 6.15, "zero_point_energy_kJ_per_mol": 341.7, "entropy_at_298_K_J_per_mol_K": 359, "strongest_harmonic_infrared_bands_[cm⁻¹,km/mol]": [[477, 57], [1130, 44], [1150, 45], [3004, 64], [3123, 48]], "atoms_Å": "P 0.000 0.000 0.000; C 0.044 0.466 1.775; H -0.476 -0.294 2.358; H 1.085 0.494 2.101; H -0.404 1.442 1.976; C 0.767 1.529 -0.687; H 0.289 2.446 -0.333; H 0.726 1.503 -1.778; H 1.818 1.553 -0.394; C -2.399 1.399 -0.289; N -1.658 0.159 -0.344; H -3.470 1.195 -0.346; H -2.144 2.105 -1.090; H -2.219 1.898 0.664; H -1.962 -0.465 -1.073"}}, {"species": "PMe2", "name": "dimethylphosphorus", "formula": "C2H6P", "spin": "doublet", "⟨S²⟩_in_ωB97M-V": 0.753, "starts_relaxed": {"by the learned potential": 16, "by DFT, until clearly higher": 1}, "in_PBE0-D3(BJ)": {"bonds_to_the_centre": [{"ligand": "Me", "count": 2, "distances_Å": {"P–C": 1.839}, "bond_order": 1.02, "relaxed_force_constant_N_per_m": 285, "ligand's_intrinsic_charge_e": -0.17}], "angles_degrees": {"C–P–C": [98]}, "centre's_charge_e": {"intrinsic": 0.34, "Bader": 1.01}, "centre's_intrinsic_spin_population": 0.97, "dipole_moment_D": 1.52, "highest_filled_level_eV": -5.94, "orbital_gap_eV": 3.81, "zero_point_energy_kJ_per_mol": 193.1, "entropy_at_298_K_J_per_mol_K": 293, "strongest_harmonic_infrared_bands_[cm⁻¹,km/mol]": [[718, 21], [967, 27], [1459, 22], [3030, 22], [3103, 15]], "atoms_Å": "P 0.000 0.000 0.000; C 0.549 -0.385 -1.713; H -0.306 -0.633 -2.349; H 1.062 0.476 -2.142; H 1.233 -1.237 -1.720; C -0.792 -1.613 0.393; H -1.197 -1.593 1.405; H -0.068 -2.429 0.323; H -1.608 -1.826 -0.304"}}, {"species": "NHMe", "name": "methylaminyl radical", "formula": "CH4N", "smiles": "C[NH]", "spin": "doublet", "⟨S²⟩_in_ωB97M-V": 0.754}], "run_times": ["search over shapes, conformers and spins, with the learned potential OrbMol-v2, 3 runs (6 to 15 atoms): 14 to 60 s each on 4 vCPUs (AMD EPYC).", "PBE0-D3(BJ) relaxations and vibrations, in the DFT code, 3 runs (6 to 15 atoms): 23 to 102 s each on 4 vCPUs (AMD EPYC).", "single points in four functionals, with PBE0's charges and bond orders, in the DFT code, 3 runs (6 to 15 atoms): 20 to 99 s each on 4 vCPUs (AMD EPYC).", "CCSD(T) in a triple-zeta basis, and MP2 in a quadruple-zeta one, in the DFT code (15 atoms): 59 s on 16 vCPUs (AMD EPYC).", "CCSD(T) in a triple-zeta basis, and MP2 in a quadruple-zeta one, in the DFT code (9 atoms): 36 s on 8 vCPUs (AMD EPYC).", "CCSD(T) in a triple-zeta basis, and MP2 in a quadruple-zeta one, in the DFT code (6 atoms): 11 s on 4 vCPUs (AMD EPYC).", "PBE0-D3(BJ) single points of the two unrelaxed fragments, in the DFT code (9 atoms): 6 s on 4 vCPUs (AMD EPYC)."]}